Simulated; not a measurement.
{"formula": "Mg14ZnSn", "space_group": "Amm2", "property": "electric field gradients and quadrupole couplings", "method": {"name": "r²SCAN", "program": "dft", "known_error": "In our tests on 74 crystals, 83 quadrupole couplings of various elements lay typically 10% from the measured ones, and within 25% four times in five, though small ones can be far off."}, "notes": ["The gradients are for atoms at rest. Vzz is the tensor's principal value of largest size. A coupling is the size of eQVzz/h, for the isotope's tabulated quadrupole moment Q (Stone, IAEA, INDC(NDS)-0833, 2021). A site's number counts its element's sites in the structure's order.", "Spin–orbit coupling is left out, which can move the gradients at and beside Sn. In our tests it moved some heavy elements' by next to nothing, and Bi's in Bi₂Se₃ by over half."], "caution": "Some of these results are doubtful; see the notes after them.", "structure": {"cell": {"a": 10.166, "b": 6.378, "c": 10.849}, "sites": [["Mg", "2a", 0, 0, 0], ["Mg", "2a", 0, 0, 0.4992], ["Mg", "4c", 0.2484, 0, 0.6698], ["Mg", "4c", 0.2539, 0, 0.168], ["Mg", "4d", 0, 0.2491, 0.2515], ["Mg", "4e", 0.5, 0.2497, 0.7483], ["Mg", "8f", 0.2581, 0.2448, 0.9203], ["Zn", "2b", 0.5, 0, 0.0061], ["Sn", "2b", 0.5, 0, 0.5015]], "relaxed_in": "r²SCAN", "starting_structure": "a calculated one from the Alexandria database"}, "values": {"sites": {"Mg1": {"Vzz_1e21_V_per_m2": 0.12, "asymmetry": 0.64, "isotope": "25Mg", "quadrupole_coupling_size_MHz": 0.573, "highest_NQR_line_MHz": 0.161}, "Mg2": {"Vzz_1e21_V_per_m2": 0.1, "asymmetry": 0.71, "isotope": "25Mg", "quadrupole_coupling_size_MHz": 0.488, "highest_NQR_line_MHz": 0.135}, "Mg3": {"Vzz_1e21_V_per_m2": 0.37, "asymmetry": 0.15, "isotope": "25Mg", "quadrupole_coupling_size_MHz": 1.76, "highest_NQR_line_MHz": 0.526}, "Mg4": {"Vzz_1e21_V_per_m2": 0.15, "asymmetry": 0.02, "isotope": "25Mg", "quadrupole_coupling_size_MHz": 0.741, "highest_NQR_line_MHz": 0.222}, "Mg5": {"Vzz_1e21_V_per_m2": 0.23, "asymmetry": 0.42, "isotope": "25Mg", "quadrupole_coupling_size_MHz": 1.1, "highest_NQR_line_MHz": 0.318}, "Mg6": {"Vzz_1e21_V_per_m2": -0.47, "asymmetry": 0.87, "isotope": "25Mg", "quadrupole_coupling_size_MHz": 2.24, "highest_NQR_line_MHz": 0.606}, "Mg7": {"Vzz_1e21_V_per_m2": -0.25, "asymmetry": 0.76, "isotope": "25Mg", "quadrupole_coupling_size_MHz": 1.19, "highest_NQR_line_MHz": 0.328}, "Zn": {"Vzz_1e21_V_per_m2": 1.84, "asymmetry": 0.17, "Vzz_axis": "along b (towards a neighbouring Sn)", "isotope": "67Zn", "quadrupole_coupling_size_MHz": 5.44, "highest_NQR_line_MHz": 1.62}, "Sn": {"Vzz_1e21_V_per_m2": 5.85, "asymmetry": 0.33}}}, "ground_state": {"method": "r²SCAN", "program": "dft", "energy_above_hull_meV_per_atom": 55, "magnetic_order": "none"}, "notes_on_the_results": {"notes": ["At Zn, a coarser mesh of k-points changes the gradient by 6%.", "At Mg1, Mg2, Mg3, Mg4, Mg5, Mg6, Mg7 and Sn, a coarser mesh of k-points may change the gradient by up to a quarter, or by 0.04 × 10²¹ V/m² where it is small.", "Where the asymmetry is near 1, Vzz's sign and axis say little.", "The remaining notes are on the crystal's structure and ground state.", "Another structure of this formula, one from the Materials Project in space group P-6m2, lies 8 meV per atom below the crystal."]}, "run_times": {"this_property": ["r²SCAN single point with electric field gradients, 2 runs (16 atoms): 9 s (256 k-points) and 44 s (600 k-points) on 16 vCPUs."]}}